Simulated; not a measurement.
{"formula": "C12H8FeMoN2O4", "space_group": "P2_1/m", "property": "band gap", "method": {"name": "HSE06, without phonons or spin–orbit coupling", "program": "dft", "known_error": "In our tests on 44 magnetic insulators of 3d metals, HSE06 missed the measured gap, mostly an edge of absorption, by 0.7 eV on average, and was usually too wide."}, "notes": ["The least direct gap is taken within one spin.", "HSE06 can hold up moments and open a false gap in a compound that is really a metal, as many with one d electron or a mixed valence are.", "Coordinates of k are in the reciprocal axes of the conventional cell.", "The remaining notes are on the crystal's structure and ground state.", "r²SCAN+rVV10 can choose the wrong magnetic order, or give one to a crystal that really has none."], "caution": "The crystal's structure or ground state is in some doubt; see the notes after the results.", "structure": {"cell": {"a": 8.791, "b": 6.303, "c": 10.484, "beta": 100.61}, "sites": [["N", "2e", 0.0682, 0.25, 0.3885], ["N", "2e", 0.1436, 0.25, 0.1556], ["H", "2e", 0.1225, 0.25, 0.8341], ["H", "2e", 0.1308, 0.25, 0.5874], ["H", "2e", 0.3087, 0.25, 0.0387], ["H", "2e", 0.5566, 0.25, 0.1925], ["H", "2e", 0.6261, 0.25, 0.9759], ["H", "2e", 0.6403, 0.25, 0.4366], ["H", "2e", 0.8356, 0.25, 0.8389], ["H", "2e", 0.8593, 0.25, 0.6262], ["Fe", "2e", 0.2885, 0.25, 0.34], ["Mo", "2e", 0.4975, 0.25, 0.6831], ["C", "2e", -0.0096, 0.25, 0.1597], ["C", "2e", 0.0332, 0.25, 0.5071], ["C", "2e", 0.0782, 0.25, 0.924], ["C", "2e", 0.1856, 0.25, 0.0402], ["C", "2e", 0.6768, 0.25, 0.1818], ["C", "2e", 0.7158, 0.25, 0.0622], ["C", "2e", 0.7598, 0.25, 0.4231], ["C", "2e", 0.7926, 0.25, 0.2969], ["C", "2e", 0.874, 0.25, 0.0477], ["C", "2e", 0.881, 0.25, 0.5278], ["C", "2e", 0.9222, 0.25, 0.9272], ["C", "2e", 0.9499, 0.25, 0.2847], ["O", "2e", 0.3747, 0.25, 0.7929], ["O", "2e", 0.3854, 0.25, 0.5227], ["O", "4f", 0.3837, 0.5169, 0.2946]], "relaxed_in": "r²SCAN+rVV10", "starting_structure": "a measured one from the Crystallography Open Database"}, "values": {"band_gap_eV": 1.6, "gap_type": "indirect", "valence_top_at": "zone-boundary point k = (0, 0, 0.5)", "conduction_bottom_at": "zone-boundary point k = (0.5, 0, −0.5)", "least_direct_gap_eV": 1.64, "least_direct_gap_at": "zone-boundary point k = (0, 0, 0.5)"}, "ground_state": {"method": "r²SCAN+rVV10", "program": "dft", "energy_above_hull_meV_per_atom": 173, "band_gap_eV": 0.58, "magnetic_order": "ferromagnetic", "kind_of_order_is_decided_in_this_method": false}, "notes_on_the_results": {"notes": ["Both edges belong to the minority spin.", "The remaining notes are on the crystal's structure and ground state.", "The crystal's relaxation moved far from the starting structure.", "Its volume ends 6% smaller than in the measured structure from which it began. The calculation leaves out thermal and zero-point expansion.", "The magnetic order is undecided, since the lowest states are too close to rank with confidence."]}, "run_times": {"this_property": ["HSE06 single point with band energies (56 atoms, 18 k-points, bands at 6 k-points, spin-polarised): 92 s on 32 vCPUs (AMD EPYC)."]}}